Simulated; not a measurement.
{"formula": "CsIO3", "space_group": "R3m", "property": "an insulator's gap by GW with its levels iterated, and r²SCAN's screening held", "method": {"name": "evGW₀, starting from the crystal as relaxed in r²SCAN", "program": "VASP 6.6.1; our DFT code", "as_run": ["evGW₀, by VASP on top of our DFT code's G₀W₀, on the structure that r²SCAN relaxed in our DFT code, without spin–orbit coupling or phonons. The levels in G are iterated, while the orbitals and the screening stay r²SCAN's."], "by_quantity": ["band gap, least direct gap: evGW₀"], "in_general": "The quasiparticle levels are put back into the Green's function until they reproduce themselves, while the orbitals and the screening stay r²SCAN's. That suits s and p semiconductors, and fails where r²SCAN's bands are poor. Spin–orbit coupling and phonons are left out. On nine simple solids it missed measured gaps, with phonons' effect removed, by 0.1 eV on average and 0.4 at worst. Our DFT code calculates the first step and VASP the further cycles. Our own scripts extrapolate the first step in plane waves and k-points, add the cycles' change, and interpolate onto denser bands."}, "notes": ["evGW₀, by VASP on top of our DFT code's G₀W₀, on the structure that r²SCAN relaxed in our DFT code, without spin–orbit coupling or phonons. The levels in G are iterated, while the orbitals and the screening stay r²SCAN's."], "values": {"band_gap_by_evGW₀_in_eV": 5.77, "least_direct_gap_by_evGW₀_in_eV": 5.77}, "structure": {"cell": {"a": 6.632, "c": 8.122}, "sites": [["Cs", "3a", 0, 0, 0], ["I", "3a", 0, 0, 0.4823], ["O", "9b", 0.1399, 0.8601, 0.3787]], "relaxed_in": "r²SCAN", "starting_structure": "a calculated one from the Open Quantum Materials Database"}, "notes_on_the_results": {"notes": ["Band gap by evGW₀: 5.77 eV, direct, at the zone-boundary point k = (0, 1, 0.5). Here k is in the reciprocal axes of the conventional cell.", "Between the two edge states r²SCAN gives a gap of 3.51 eV, one step of GW from it gives 5.50 and evGW₀ gives 5.77.", "One step keeps only the share Z of the correction, 0.78 at the top and 0.82 at the bottom, and iterating the levels restores part of the rest.", "Convergence: the first step is our DFT code's, extrapolated in its k-mesh and basis, with a remainder that is fitted to higher cutoffs in small cells. What the cycles add to it is VASP's, on 16 k-points with the screening cut off at 100 eV. The numerical error is about ±0.09 eV, its largest part from the first step's extrapolations.", "Spin–orbit coupling narrows r²SCAN's gap by 0.20 eV, which isn't included."], "on_the_method": {"caveats": ["The numerical error is about ±0.09 eV, its largest part from the first step's extrapolations."], "uncertainty_of_the_calculation": {"band gap": "0.09 eV"}}}, "run_times": {"this_calculation": ["Our DFT code, G₀W₀@r²SCAN quasiparticle energies with their ground state, 6 runs (5 atoms): from 4 s (4 k-points, 256 bands, 100 eV screening cutoff) to 39 s (4 k-points, 1,895 bands, 400 eV screening cutoff) on 4 vCPUs, summing to 1.9 min.", "Our DFT code, r²SCAN single point with band energies, 2 runs (5 atoms, 108 k-points): 6 s (bands at 1 k-point) and 8 s (bands at 9 k-points) on 4 vCPUs.", "Our DFT code, r²SCAN+SOC single point with band energies (5 atoms, 108 k-points, with a search for the band edges over many further k-points): 6 s on 16 vCPUs (AMD EPYC)."]}}